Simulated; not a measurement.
{"formula": "Zr2Cu2Zn", "space_group": "P4/mbm", "property": "optical response and colour of a metal", "method": {"name": "r²SCAN", "program": "dft", "known_error": "In our tests on 21 metals, its reflectance near 633 nm missed the measured one by 4 percentage points in the median, but by 19 to 28 in copper, TiN and AuAl₂, and in an earlier test by 38 in VN."}, "notes": ["The spectrum is that of independent particles, without local fields or spin–orbit coupling. The free electrons' damping isn't calculated, but taken as 0.1 eV. The transitions between bands are smeared by 0.1 eV, and their lifetimes, which would smooth peaks and dips, are left out.", "A reflectance is a flat surface's at normal incidence, and the colour is that of its mirror reflection in daylight. They and ε are means over polarisations. The film is free-standing and has that mean ε, and the sunlight is AM1.5G. The sphere is far smaller than the wavelength, and a value for a range is a mean over photon energy.", "r²SCAN puts the filled d bands of Cu too high, so any transitions from them begin too low, in a true metal by some tenths of an eV.", "The lowest plasmon is taken as the first energy at which ε₁ rises through zero with an ε₂ under 2, or under 5 if that zero is sharp. The strongest peak of energy loss can lie far higher."], "values": {"unscreened_plasma_energy_of_free_electrons_eV": 2.99, "least_unscreened_plasma_energy_over_polarisations_eV": 2.14, "polarisation_of_plasmon_and_onset": "along c", "lowest_plasmon_eV": 7.64, "interband_onset_eV": null, "reflectance_percent": {"450 nm": 53, "550 nm": 54, "633 nm": 55, "650 nm": 55}, "permittivity_at_633_nm": {"ε1": 0.71, "ε2": 22}, "interband_ε2": {"0.5 eV": 53, "0.75 eV": 41, "1 eV": 34, "1.25 eV": 27, "1.5 eV": 27, "2 eV": 22, "3 eV": 14, "5 eV": 9.0}, "colour_CIELAB": {"L*": 79, "a*": 0, "b*": 1, "C*": 1}, "sunlight_absorbed_by_an_opaque_piece_percent": 43, "daylight_through_a_10_nm_film_percent": 22, "width_of_hyperbolic_range_eV": 0.0, "absorption_of_a_small_sphere_in_water_um2_per_um3": {"400 to 700 nm": 15, "700 to 1350 nm": 5.0}, "mean_interband_ε2_from_800_to_2500_nm": 34}, "structure": {"cell": {"a": 6.895, "c": 3.554}, "sites": [["Zr", "4g", 0.1717, 0.6717, 0], ["Cu", "4h", 0.3732, 0.8732, 0.5], ["Zn", "2b", 0, 0, 0.5]], "relaxed_in": "r²SCAN", "starting_structure": "a calculated one from the Alexandria database"}, "ground_state": {"method": "r²SCAN", "program": "dft", "energy_above_hull_meV_per_atom": 51, "magnetic_order": "none"}, "notes_on_the_results": {"notes": ["The free electrons' plasma energy is 2.99 eV (2.1 across c and 4.2 along c). The plasmon is given for light polarised along c, where the crystal conducts best. That polarisation's ε₁ first rises through zero at 1.78 eV, but with an ε₂ of 18 that is too damped to count as a plasmon. The lowest zero that is sharp, or has little loss, is the plasmon at 7.64 eV. By axis, the lowest plasmons are: none under 8 eV (a zero at 0.32 eV is too damped) across c and 7.64 eV (a zero at 1.78 eV is too damped) along c.", "Up to 8 eV, the mean ε₂ of the transitions between bands has a local peak of 11 at 4.6 eV. For light polarised along c, the ε₂ of the transitions between bands is already over 1 at 0.3 eV, the lowest energy that is looked at, so no onset is given. A clear window, in which it stays under 1 just above the plasmon, is looked for only where the plasmon lies under 5 eV.", "At 633 nm, depending on the polarisation, it reflects 56% across c and 52% along c, a contrast of 4 points.", "The absorption of a small sphere of it in water has no strong, clear peak between 0.5 and 5 eV, but rises to 55 μm² per μm³ by 5 eV. The sphere's plasmon needs ε₁ near −3.5 and a small ε₂.", "From 0.32 eV to 1.78 eV, ε₁ is negative for one polarisation and positive for another, and that is the widest of several such stretches. But to count as hyperbolic it has to be larger in size than ε₂ in both, and no such range is 0.05 eV wide. Within that stretch it comes nearest at 0.86 eV, where ε is 5.8 + 41i across c and −4.8 + 32i along c."]}, "run_times": {"this_property": ["r²SCAN single point with independent-particle optics (10 atoms, 350 k-points, 175-point k-mesh for the optics, 147 bands, k·p interpolation between the k-points): 77 s on 4 vCPUs (AMD EPYC)."]}}